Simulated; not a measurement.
{"formula": "RbHoS2", "space_group": "R-3m", "property": "large polarons", "method": {"name": "r²SCAN+rVV10, by Fröhlich's model and Feynman's solution of it, from the band masses, the Born charges and the vibrations at Γ, with the response to a field in r²SCAN", "program": "our DFT code", "known_error": "In our tests on six simple semiconductors and halides, the electrons' coupling lay within 20% of the value that follows from measurements in five (listed by Devreese, arXiv:cond-mat/0004497) and was half of it in CuCl (whose measured phonon we took from memory), and holes, edges of d or f bands and compounds of Pb, Bi or Po weren't tested; none of those tests used our PAW files with 4f in the core."}, "notes": ["With 4f held in the core, the band edges are those of the other electrons, and the real crystal may have a 4f level between them.", "Masses are in electron masses, at the polar phonons' energy from each band edge, and α is the Fröhlich coupling. The model leaves out short-range forces, which can trap a carrier whatever its α.", "Here k is in the reciprocal vectors of the cell that is given.", "The remaining notes are on the crystal's structure and ground state.", "Ho is calculated as trivalent, with its 4f electrons held in the core, so their moment and levels are left out. Its PAW file is pslibrary's, regenerated with an added f projector that was set by agreement with VASP.", "The gap in r²SCAN+rVV10 is usually too narrow, but the 4f levels that are left out, above all Pr's and Tb's, can really lie inside a wide gap, and make the real one narrower still."], "values": {"electron_frohlich_coupling": 1.94, "electron_polaron_binding_meV": 69, "electron_polaron_mass_m_e": 0.78, "hole_frohlich_coupling": 2.32, "hole_polaron_binding_meV": 82, "hole_polaron_mass_m_e": 1.3, "mean_longitudinal_polar_phonon_meV": 35}, "structure": {"cell": {"a": 4.016, "c": 22.819}, "sites": [["Rb", "3a", 0, 0, 0], ["Ho", "3b", 0, 0, 0.5], ["S", "6c", 0, 0, 0.231]], "relaxed_in": "r²SCAN+rVV10", "starting_structure": "a measured one from the Crystallography Open Database"}, "ground_state": {"method": "r²SCAN+rVV10", "program": "our DFT code", "energy_above_hull_meV_per_atom": 0, "magnetic_order_without_4f_moments": "none"}, "notes_on_the_results": {"notes": ["ε∞ is 4.50 and ε₀ is 10.9, and 1/ε∞ − 1/ε₀, as a mean over directions, is 0.129. The longitudinal polar modes that screen most lie between 29 and 37 meV.", "Electrons, at the zone-boundary point k = (0, 0.5, 1): the conductivity mass is 0.51, and α uses ⟨√m⟩² = 0.57. Summed over the polar modes, α is 1.94, and with a mean phonon of 35 meV the length √(ħ/2mω) is 13.9 Å. The polaron is bound by 68.8 meV, and its mass is 0.78. With the band's anisotropy, the coupling is taken to add to the polaron's mass as α = 2.20 would in a round band. By direction and band, the masses run from about 0.32 to 1.6 or more, so one mass stands for them only roughly.", "Holes, at Γ: the conductivity mass is 0.76, and α uses ⟨√m⟩² = 0.82, over 2 bands. Summed over the polar modes, α is 2.32, and with a mean phonon of 34 meV the length √(ħ/2mω) is 11.6 Å. The polaron is bound by 82.4 meV, and its mass is 1.3. With the band's anisotropy, the coupling is taken to add to the polaron's mass as α = 2.72 would in a round band. The bands' mixing, which is left out, would make the polaron heavier. By direction and band, the masses run from about 0.26 to 2.8 or more, so one mass stands for them only roughly."]}, "run_times": {"this_property": ["Our DFT code, r²SCAN+rVV10 finite-difference Γ-point phonons with their ground state (4 atoms, 100 k-points): 3.2 min on 4 vCPUs (AMD EPYC).", "Our DFT code, r²SCAN DFPT permittivity and Born charges with their ground state (4 atoms, 100 k-points, 240-point k-mesh for the field's response in a reduced basis, 1,400-point k-mesh for the sum of the electric susceptibility): 2.2 min on 4 vCPUs (AMD EPYC).", "Our DFT code, r²SCAN+rVV10 single point with band energies, 2 runs (4 atoms, 100 k-points): 8 s (bands at 56 k-points) and 9 s (bands at 98 k-points) on 4 vCPUs (AMD EPYC).", "Together these used 23 vCPU-minutes."]}}